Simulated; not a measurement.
{"formula": "Fe4Ni7Cu", "space_group": "P-1", "property": "relaxed structure and formation energy", "method": {"name": "r²SCAN", "program": "dft", "known_error": "On magnetic metals in our tests, it missed measured formation enthalpies by 0.08 eV per atom and volumes by 2% on average. Its competing phases and elements may have used any of our builds. Put on one zero, their energies agreed within 0.13 meV per atom in nine of ten, but about one magnetic run in fifty ended in another state."}, "notes": ["A learned potential took the relaxation's first steps, and DFT finished it. No distortion of lower symmetry was looked for, except any that an order of spins or orbitals brings, so the crystal may be unstable against one.", "The hull is built from a list of measured and predicted phases of these elements, in the same method. Most of those were relaxed by a learned potential and then loosely by DFT, which in a few left the potential's cell as it was.", "In our tests the cohesive energies of 22 transition metals missed by 0.4 eV per atom on average, and a compound carries its elements' errors in proportion.", "The states at the Fermi level are averaged over about 0.1 eV.", "A label such as Fe1 counts that element's sites, in the structure's order.", "The formation energy is relative to ferromagnetic bcc Fe, ferromagnetic fcc Ni and fcc Cu.", "Our list of phases has no other structure of this formula, so none was compared.", "r²SCAN puts the magnetic metals Cr, Fe and Co too low in energy beside many of their compounds, so one that has been made can seem unstable, most of all where that element is among its competing phases. In our tests, the formation energies of CoSb, Co₂P, Zr₂Co, HfCo₂, FeGe, FeSi and Cr₃Si lay about 0.1 to 0.2 eV per atom above measured ones, but those of Pt's alloys with Cr or Fe (CrPt₃, FePt, FePt₃ and Fe₃Pt) lay about as far below.", "r²SCAN can give a metal moments that are too large, or that the real one lacks, and can choose the wrong order."], "structure": {"cell": {"a": 4.368, "b": 4.98, "c": 6.569, "alpha": 78.55, "beta": 71.9, "gamma": 89.77}, "sites": [["Fe", "2i", 0.1791, 0.9243, 0.3287], ["Fe", "2i", 0.3237, 0.3383, 0.6669], ["Ni", "1a", 0, 0, 0], ["Ni", "2i", 0.1691, 0.4162, 0.3377], ["Ni", "2i", 0.3294, 0.8364, 0.6641], ["Ni", "2i", 0.4996, 0.2505, 0.9965], ["Cu", "1c", 0, 0.5, 0]], "relaxed_in": "r²SCAN", "before_relaxation": {"source": "a calculated one from the Alexandria database", "space_group": "P-1", "cell": {"a": 4.363, "b": 5.035, "c": 6.656, "alpha": 78.77, "beta": 71.07, "gamma": 89.86}, "sites": [["Fe", "2i", 0.1748, 0.9229, 0.3292], ["Fe", "2i", 0.3296, 0.3374, 0.6664], ["Ni", "1a", 0, 0, 0], ["Ni", "2i", 0.1682, 0.4161, 0.3381], ["Ni", "2i", 0.3317, 0.8365, 0.6628], ["Ni", "2i", 0.4992, 0.249, 0.9982], ["Cu", "1c", 0, 0.5, 0]]}}, "values": {"formation_energy_eV_per_atom": -0.031, "energy_above_hull_meV_per_atom": 78, "cohesive_energy_eV_per_atom": 4.62, "band_gap_eV": 0.0, "states_at_fermi_level_per_eV_per_atom": 0.71, "unenhanced_sommerfeld_coefficient_mJ_per_K2_per_mol_of_atoms": 1.68, "density_g_per_cm3": 8.72, "volume_Å3_per_atom": 11.07, "magnetic_order": "ferromagnetic", "kind_of_order_is_decided_in_this_method": true, "net_moment_μB_per_formula_unit": 16.51, "dimensions_of_bonding": 3, "is_polar": false, "nearest_neighbours_Å": {"Fe–Ni": 2.42, "Ni–Cu": 2.49}, "neighbours": {"Fe1": "9 Ni at 2.45 to 2.54 Å and 3 Fe (1 at 2.54, 1 at 2.55 and 1 at 2.56 Å) [cuboctahedron]", "Fe2": "8 Ni at 2.42 to 2.54 Å, 1 Cu at 2.49 Å and 3 Fe (1 at 2.51, 1 at 2.54 and 1 at 2.55 Å) [cuboctahedron]", "Ni1": "4 Fe (2 at 2.48 and 2 at 2.50 Å), 2 Cu at 2.49 Å and 6 Ni (2 at 2.51 and 4 at 2.52 Å) [cuboctahedron]", "Ni2 and Ni3": "6 Fe at 2.42 to 2.54 Å, 5 Ni at 2.48 to 2.55 Å and 1 Cu at 2.51 Å [cuboctahedron]", "Ni4": "3 Fe (1 at 2.46, 1 at 2.47 and 1 at 2.48 Å), 7 Ni at 2.49 to 2.55 Å and 2 Cu at 2.50 and 2.53 Å [cuboctahedron]", "Cu": "10 Ni at 2.49 to 2.53 Å and 2 Fe at 2.49 Å [cuboctahedron]"}, "lowest_mixture_of_other_formulas": [{"formula": "FeNi3", "space_group": "Pm-3m", "share_of_atoms": 0.5, "formation_energy_eV_per_atom": -0.13, "structure_is_from": "the Materials Project"}, {"formula": "FeNi", "space_group": "P4/mmm", "share_of_atoms": 0.417, "formation_energy_eV_per_atom": -0.105, "structure_is_from": "the Materials Project"}, {"formula": "Cu", "share_of_atoms": 0.083}], "energy_above_that_mixture_meV_per_atom": 78}, "run_times": {"relaxation_and_ground_state": ["The learned potential PET-OMat, first guess at the structure, which DFT may not use (12 atoms): 9 s on 4 vCPUs (AMD EPYC).", "r²SCAN single point (12 atoms, 84 k-points, spin-polarised): 34 s on 4 vCPUs (Intel Xeon).", "r²SCAN single point, 41 runs: from 11 s (12 atoms, 240 k-points, light settings) to 95 s (24 atoms, 120 k-points, spin-polarised, light settings) on 16 vCPUs, summing to 23 min.", "r²SCAN relaxation, 4 runs (spin-polarised): from 51 s (12 atoms, 280 k-points, 5 steps) to 92 s (24 atoms, 160 k-points, 6 steps) on 16 vCPUs, summing to 4.7 min.", "r²SCAN single point with band energies, 3 runs (12 atoms, 700 k-points, spin-polarised): from 50 s (bands at 289 k-points) to 78 s (bands at 290 k-points) on 16 vCPUs (AMD EPYC), summing to 3.3 min.", "Together these used 8.2 vCPU-hours."]}}